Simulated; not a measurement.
{"formula": "LuScO3", "space_group": "P6_3cm", "property": "spin–orbit splittings at the band edges", "method": {"name": "r²SCAN with spin–orbit coupling", "program": "dft", "known_error": "In our tests on 11 semiconductors with no atom heavier than tellurium, r²SCAN's split-off energies were typically 5% under the measured ones (in Carrier and Wei, arXiv:cond-mat/0403409), while its gaps are usually too narrow, and its spin splittings have had only one test against measurement (Sakano et al., arXiv:1205.3005)."}, "notes": ["The bands, and so the gap, were made self-consistent with spin–orbit coupling, with no atom moved.", "r²SCAN puts lutetium's filled 4f level too high, so it may form the valence top here or mix into it, where a real crystal's doesn't.", "The remaining notes are on the crystal's structure and ground state.", "The gap in r²SCAN is typically 20 to 30% too narrow, by our tests."], "caution": "Some of these results are doubtful; see the notes after them.", "values": {"r²SCAN_gap_without_the_coupling_eV": 3.37, "r²SCAN_gap_with_the_coupling_eV": 3.23, "valence_top_at": "Γ", "conduction_bottom_at": "Γ", "valence_spin_splitting_meV": 0, "valence_spin_splitting_coefficient_α_eV_Å": "under 0.05", "conduction_spin_splitting_meV": 0, "conduction_spin_splitting_coefficient_α_eV_Å": "under 0.05"}, "structure": {"cell": {"a": 6.082, "c": 12.086}, "sites": [["Lu", "2a", 0, 0, 0], ["Lu", "4b", "1/3", "2/3", 0.0393], ["Sc", "6c", 0.3336, 0, 0.2729], ["O", "2a", 0, 0, 0.3013], ["O", "4b", "1/3", "2/3", 0.2504], ["O", "6c", 0.3055, 0, 0.1037], ["O", "6c", 0.3623, 0, 0.4405]], "relaxed_in": "r²SCAN", "starting_structure": "a calculated one from the Materials Project"}, "ground_state": {"method": "r²SCAN", "program": "dft", "energy_above_hull_meV_per_atom": 45, "magnetic_order": "none"}, "notes_on_the_results": {"notes": ["Without the coupling, the valence edge at Γ has three levels within 110 meV. With it, the second pair of levels there lies 109 meV lower than the first, and the third 181 meV lower. The closest fit to one threefold level has a split-off energy of 98 meV. That doesn't count as a value, since without the coupling another level lies only 98 meV beyond them, and may be among those pairs.", "Without the coupling, the conduction edge isn't a threefold level that lies clear of the other bands, so it gets no split-off energy.", "Spins at the valence edge: the band's two branches lie within 1 meV of each other. Near Γ they have no splitting that is linear in k, or one with a coefficient under 0.05 eV Å. The fit gives about 0.043, which is too small to be resolved here.", "Spins at the conduction edge: the band's two branches lie within 1 meV of each other. Near Γ they have no splitting that is linear in k, or one with a coefficient under 0.05 eV Å."]}, "run_times": {"this_property": ["r²SCAN+SOC single point with band energies (30 atoms, 32 k-points, with a search for the band edges over many further k-points): 1.8 min on 16 vCPUs (AMD EPYC)."]}}